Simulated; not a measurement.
{"formula": "Na5UO2(HSO4)(SO4)3·H2O", "space_group": "P-1", "property": "effective masses", "method": {"name": "r²SCAN without spin–orbit coupling or phonons, as the bare bands' conductivity masses, averaged over each edge's carriers at 300 K", "program": "The DFT code and BoltzTraP2 26.3.1"}, "notes": ["A carrier's mass is the harmonic mean over directions.", "The distance to the next band is the least at one k-point, among the states within 0.1 eV of the edge.", "A density-of-states mass gives the effective density of states at 300 K, and can lie under the conductivity mass where a band isn't parabolic.", "Values are capped at 50 mₑ. A heavier mass is only rough, and the interpolation's noise can make it far too light.", "In reality an actinide's 5f bands are much changed by spin–orbit coupling and by correlation, which are left out, so the figures for any edge that is made of them are only a rough guide.", "Coordinates of k are in the reciprocal axes of the conventional cell.", "The remaining notes are on the crystal's structure and ground state.", "Where empty 5f levels set the gap, that in r²SCAN can be far narrower than a hybrid functional's, and we haven't tested it against measurement.", "With spin–orbit coupling a gap in r²SCAN is usually too narrow, so it needn't be nearer the real one than the gap without."], "caution": "Some of these results are doubtful; see the notes after them.", "values": {"electron_mass_mₑ": "over 50", "electron_masses_by_direction_mₑ": {"at 6° from b": "over 50", "at 7° from a": "over 50", "normal to the ab plane": "over 50"}, "electron_density_of_states_mass_mₑ": 36, "effective_density_of_conduction_states_at_300_K_per_cm3": 5.5e+21, "conduction_bottom_at": "Γ", "distance_to_the_next_conduction_band_eV": 0.0, "hole_mass_mₑ": 13, "hole_masses_by_direction_mₑ": {"along a": 4.2, "at 11° from [01−1]": "over 50", "at 21° from [011]": "over 50"}, "hole_density_of_states_mass_mₑ": 11, "effective_density_of_valence_states_at_300_K_per_cm3": 9.2e+20, "valence_top_at": "zone-boundary point k = (0, 0.5, −0.5)", "distance_to_the_next_valence_band_eV": 0.01}, "structure": {"cell": {"a": 5.285, "b": 11.469, "c": 13.516, "alpha": 102.32, "beta": 97.79, "gamma": 91.48}, "sites": [["Na", "1a", 0, 0, 0], ["Na", "1g", 0, 0.5, 0.5], ["Na", "2i", -0.0011, 0.5044, 0.7534], ["Na", "2i", 0.0509, 0.7877, 0.1776], ["Na", "2i", 0.4193, 0.029, 0.3867], ["Na", "2i", 0.4674, 0.6746, 0.4099], ["U", "2i", 0.4794, 0.2728, 0.0793], ["H", "2i", 0.0278, 0.9226, 0.7544], ["H", "2i", 0.1388, 0.1974, 0.2862], ["H", "2i", 0.0585, 0.8646, 0.5991], ["S", "2i", 0.0453, 0.1739, 0.5652], ["S", "2i", 0.4659, 0.3875, 0.3518], ["S", "2i", 0.4705, 0.6031, 0.1432], ["S", "2i", 0.4863, 0.0267, 0.8623], ["O", "2i", 0.0429, 0.3043, 0.5825], ["O", "2i", 0.0706, 0.1283, 0.3069], ["O", "2i", 0.0694, 0.8742, 0.359], ["O", "2i", 0.1378, 0.8788, 0.5372], ["O", "2i", 0.1674, 0.2349, 0.0083], ["O", "2i", 0.2048, 0.6953, 0.8537], ["O", "2i", 0.2059, 0.0212, 0.8589], ["O", "2i", 0.2526, 0.3766, 0.8302], ["O", "2i", 0.3016, 0.1331, 0.5505], ["O", "2i", 0.2857, 0.5547, 0.6515], ["O", "2i", 0.2916, 0.48, 0.3906], ["O", "2i", 0.3342, 0.6405, 0.2317], ["O", "2i", 0.3422, 0.3286, 0.2435], ["O", "2i", 0.3707, 0.6695, 0.0639], ["O", "2i", 0.3879, 0.8986, 0.0371], ["O", "2i", 0.4002, 0.4732, 0.0991], ["O", "2i", 0.4141, 0.0947, 0.1432], ["O", "2i", 0.4372, 0.924, 0.2207], ["O", "2i", 0.4868, 0.2962, 0.4124]], "relaxed_in": "r²SCAN", "starting_structure": "a measured one from the Crystallography Open Database"}, "ground_state": {"method": "r²SCAN", "program": "dft", "energy_above_hull_meV_per_atom": 0, "magnetic_order": "none"}, "notes_on_the_results": {"notes": ["The conduction band comes within 0.02 eV of its bottom at the zone-boundary point k = (0, 0, 0.5) too.", "Electrons, whose edge lies at Γ: 1200 mₑ at 6° from b, 5400 at 7° from a and over 100000 normal to the ab plane, with a harmonic mean of 3000. Their band comes within 0.02 eV of that edge at the zone-boundary point k = (0, 0, 0.5), where the gap counts as direct. Their density-of-states mass, with all bands and valleys, is 36.5 mₑ. At the edge's own wavevector, the next band lies 0.01 eV higher. Among the states within 0.1 eV of the edge, that vertical distance falls to zero.", "The valence band comes within 0.02 eV of its top at the zone-boundary point k = (0, 0, 0.5) too.", "Holes, whose edge lies at the zone-boundary point k = (0, 0.5, −0.5): 4.24 mₑ along a, 1300 at 11° from [01−1] and 1700 at 21° from [011], with a harmonic mean of 12.6. Their band comes within 0.02 eV of that edge at the zone-boundary point k = (0, 0, 0.5), where the gap counts as direct. Their density-of-states mass, with all bands and valleys, is 11.0 mₑ. At the edge's own wavevector, the next band lies 0.01 eV lower. Among the states within 0.1 eV of the edge, that vertical distance is no smaller.", "The gap of these bands, 2.20 eV, is well under HSE06's with spin–orbit coupling, 3.69, so their edges may be other states than the real ones, or have other shapes.", "The remaining notes are on the crystal's structure and ground state.", "The ground state's band edges weren't searched for again with spin–orbit coupling, so its gap with that may be too wide."], "on_the_method": {"known_error": "We have no test on bands as narrow as its electrons' and holes', whose masses depend strongly on the functional, and whose real carriers often hop as small polarons."}}, "run_times": {"this_property": ["r²SCAN single point with band energies, 4 runs (64 atoms, 16 k-points): from 24 s (bands at 43 k-points) to 3.5 min (bands at 320 k-points) on 16 vCPUs (AMD EPYC), summing to 6.7 min.", "BoltzTraP2, band interpolation and Boltzmann transport (64 atoms, 16 bands, 131 irreducible k-points): 3 s on 4 vCPUs (AMD EPYC).", "Together these used 1.8 vCPU-hours."]}}